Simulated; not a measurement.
{"formula": "La5IrAg2", "space_group": "Pbam", "property": "plasma frequency and Fermi velocity", "method": {"name": "r²SCAN", "program": "The DFT code and BoltzTraP2 26.3.1", "known_error": "In our tests on 28 metals, its plasma frequencies missed the measured ones by 13% in the median and were mostly too high, most of all in the magnets Fe and FeSn, at 1.7 and 2.6 times the measured."}, "notes": ["BoltzTraP2 interpolated the bands from 3496 irreducible k-points. The sums over the Fermi surface are at 300 K, without spin–orbit coupling. The plasma frequency is Drude's, unscreened. All electrons are taken to have one mean free path λ, which isn't calculated. Correlations that make electrons heavier are left out."], "caution": "The crystal's structure or ground state is in some doubt; see the notes after the results.", "values": {"plasma_frequency_eV": 2.16, "rms_fermi_velocity_1e5_m_per_s": 2.28, "resistivity_times_mean_free_path_1e-16_ohm_m2": 26.1, "lowest_plasma_frequency_eV": 1.92, "highest_plasma_frequency_eV": 2.54, "resistivity_times_mean_free_path_along_best_axis_1e-16_ohm_m2": 20.3, "resistivity_times_mean_free_path_along_worst_axis_1e-16_ohm_m2": 31.8}, "structure": {"cell": {"a": 8.209, "b": 12.103, "c": 4.875}, "sites": [["La", "2a", 0, 0, 0], ["La", "4g", 0.1499, 0.3005, 0], ["La", "4h", 0.1829, 0.578, 0.5], ["Ir", "2c", 0, 0.5, 0], ["Ag", "4h", 0.0733, 0.8362, 0.5]], "relaxed_in": "r²SCAN", "starting_structure": "a calculated one from the Alexandria database"}, "ground_state": {"method": "r²SCAN", "program": "dft", "energy_above_hull_meV_per_atom": 26, "magnetic_order": "none"}, "notes_on_the_results": {"notes": ["The plasma frequency is 2.54 eV along c, 1.97 along b and 1.92 along a, with a root mean square of 2.16. On their own k-mesh, these sums have 1.04 states per eV and atom at the Fermi level.", "The resistivity times λ is 20.3 × 10⁻¹⁶ Ω m² along c, 29.3 along a and 31.8 along b, with a harmonic mean of 26.1.", "The remaining notes are on the crystal's structure and ground state.", "The crystal lies 26 meV per atom above another structure of this formula, one built by analogy with a form of La₅IrSb₂, in space group Pnma."]}, "run_times": {"this_property": ["r²SCAN single point with band energies, 15 runs (16 atoms, 96 k-points): from 30 s (bands at 40 k-points) to 3.0 min (bands at 874 k-points) on 16 vCPUs, summing to 26 min.", "BoltzTraP2, band interpolation and Boltzmann transport, 5 runs (16 atoms, 14 bands): from 3 s (210 irreducible k-points) to 12 s (1,344 irreducible k-points) on 4 vCPUs (AMD EPYC), summing to 28 s.", "BoltzTraP2, band interpolation and Boltzmann transport (16 atoms, 14 bands, 3,496 irreducible k-points): 42 s on 32 vCPUs (Intel Xeon).", "Together these used 7.4 vCPU-hours."]}}